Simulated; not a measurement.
{"formula": "CaFe4Sn6", "space_group": "I-42m", "property": "plasma frequency and Fermi velocity", "method": {"name": "r²SCAN", "program": "The DFT code and BoltzTraP2 26.3.1", "known_error": "In our tests on 28 metals, its plasma frequencies missed the measured ones by 13% in the median and were mostly too high, most of all in the magnets Fe and FeSn, at 1.7 and 2.6 times the measured."}, "notes": ["BoltzTraP2 interpolated the bands from 555 irreducible k-points. The sums over the Fermi surface are at 300 K, without spin–orbit coupling, averaged over magnetic domains. The plasma frequency is Drude's, unscreened. All electrons are taken to have one mean free path λ, which isn't calculated. Correlations that make electrons heavier are left out.", "These are the figures of the magnetic order that is given, and can change much with that order.", "The remaining notes are on the crystal's structure and ground state.", "r²SCAN puts the magnetic metals Cr, Fe and Co too low in energy beside many of their compounds, so one that has been made can seem unstable, most of all where that element is among its competing phases. r²SCAN puts grey tin, the reference for Sn, about 0.1 eV per atom too far below white tin, the metal (against the real difference in Mehl et al., arXiv:2010.07168). So a metal's formation energy can be about 0.1 eV too high for each Sn atom, as our fit to measured intermetallics also finds, with a wide scatter. That changes its energy above the hull only where elemental Sn is a competing phase.", "r²SCAN can give a metal moments that are too large, or that the real one lacks, and can choose the wrong order."], "caution": "The crystal's structure or ground state is in some doubt; see the notes after the results.", "values": {"plasma_frequency_eV": 1.64, "rms_fermi_velocity_1e5_m_per_s": 2.04, "resistivity_times_mean_free_path_1e-16_ohm_m2": 40.7, "lowest_plasma_frequency_eV": 1.09, "highest_plasma_frequency_eV": 1.85, "resistivity_times_mean_free_path_along_best_axis_1e-16_ohm_m2": 32.7, "resistivity_times_mean_free_path_along_worst_axis_1e-16_ohm_m2": 80.0}, "structure": {"cell": {"a": 6.849, "c": 9.586}, "sites": [["Ca", "2a", 0, 0, 0], ["Fe", "8i", 0.1514, 0.1514, 0.4308], ["Sn", "4c", 0, 0.5, 0], ["Sn", "8i", 0.1883, 0.1883, 0.7136]], "relaxed_in": "r²SCAN", "starting_structure": "a guess, made by putting other elements into a known structure and scaling its cell"}, "ground_state": {"method": "r²SCAN", "program": "dft", "energy_above_hull_meV_per_atom": 156, "magnetic_order": "antiferromagnetic", "kind_of_order_is_decided_in_this_method": false}, "notes_on_the_results": {"notes": ["The plasma frequency is 1.85 eV in the ab plane and 1.09 along c, with a root mean square of 1.64. On their own k-mesh, these sums have 0.50 states per eV and atom at the Fermi level.", "The resistivity times λ is 32.7 × 10⁻¹⁶ Ω m² in the ab plane and 80.0 along c, with a harmonic mean of 40.7.", "The remaining notes are on the crystal's structure and ground state.", "The magnetic order is undecided, since the lowest states are too close to rank with confidence.", "In its magnetic order, a distortion strains the crystal by up to 1.8% and shifts atoms by up to 0.09 Å, which is averaged out in the structure that is given."]}, "run_times": {"this_property": ["r²SCAN single point with band energies, 8 runs (22 atoms, 192 k-points, spin-polarised): from 72 s (bands at 42 k-points) to 6.8 min (bands at 320 k-points) on 16 vCPUs (AMD EPYC), summing to 35 min.", "BoltzTraP2, band interpolation and Boltzmann transport, 4 runs (22 atoms): from 3 s (16 bands, 42 irreducible k-points) to 5 s (18 bands, 555 irreducible k-points) on 4 vCPUs (AMD EPYC), summing to 15 s.", "Together these used 9.3 vCPU-hours."]}}